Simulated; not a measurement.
{"formula": "MnSc2O4", "space_group": "Fd-3m", "property": "lattice thermal conductivity", "of": {"temperature_K": 300}, "method": {"name": "the phonons' Boltzmann equation with three-phonon, four-phonon and isotope scattering but none by spins, and wave-like tunnelling between branches, on forces from r²SCAN+U", "program": "The DFT code, phono3py 4.13 and FourPhonon 1.3, with our own scripts for the force constants", "known_error": "In our test of r²SCAN near 300 K on 44 crystals that are bonded in three dimensions, it lay typically 13% above single crystals' measured values and 50% above polycrystals', and one in ten was off by a factor of 2. None of those was a metal or a magnet, or held hydrogen."}, "notes": ["The conductivity is a mean over directions, for the perfect lattice as it is at 0 K, whether or not that survives to this temperature.", "The force constants were fitted to the forces in 44 randomly displaced supercells, with Born charges found by perturbation theory with PBEsol+U, on the crystal as relaxed in that, with a U of 3.9 eV on Mn.", "The forces are those of the antiferromagnetic state that was calculated, at 0 K. Heat that the spins carry is left out, and so is their scattering of phonons. That scattering would lower the lattice's part, above all where the spins are disordered. In our test at 300 K, MnF₂, MnO and MnTe, and NiO and Fe₂O₃ with a U, came out at 0.7 to 1.4 times their measured conductivities, but Cr₂O₃ at 3.4 times.", "The strongest bonds set the cubic forces' share, which says little of a loosely held atom.", "The carriers' medians are weighted by the heat that each mode carries, and that of the free path needn't be the product of the other two. These medians follow whichever modes still carry the heat, so more scattering can raise them.", "Branches are counted from the lowest at each wavevector.", "The phonons' mesh has 729 wavevectors, and a listed mode's share of the heat is that of all its equivalent wavevectors together. The modes nearest Γ also stand for the longer waves that the mesh misses, so their shares, and those of the lowest frequencies, depend on the mesh.", "Tunnelling between branches is in the conductivity, and is left out of the shares of the heat and of the medians.", "The crystal is taken as perfectly ordered, and any mixing of its elements on one kind of site, as in a solid solution, would usually lower the conductivity, and greatly if their masses differ widely.", "The heat capacity and the diffusivity too are the vibrations' alone.", "Wavevectors q are in the reciprocal axes of the conventional cell.", "The remaining notes are on the crystal's structure and ground state.", "In our tests on oxides of divalent Mn or Ni, the gap in r²SCAN with a U was mostly too narrow, by up to 1.8 eV.", "r²SCAN+U can choose the wrong magnetic order, or give one to a crystal that really has none."], "values": {"conductivity_W_per_m_K": 18, "isotopically_pure_conductivity_W_per_m_K": 18, "conductivity_in_100_nm_grains_W_per_m_K": 8.7, "frequency_below_which_heat_is_carried_in_100_nm_grains_cm-1": {"50%": 103, "90%": 251}, "percent_of_heat_by_the_lowest_three_branches_in_100_nm_grains": 68, "lattice_thermal_diffusivity_mm2_per_s": 6.9, "isochoric_heat_capacity_MJ_per_m3_K": 2.61, "heat_carriers": {"median_free_path_nm": 100, "median_speed_km_per_s": 3.8, "median_lifetime_ps": 25, "percent_of_heat_capacity_that_carries_half_the_heat": 0.69}, "frequency_below_which_heat_is_carried_cm-1": {"50%": 71, "90%": 204}, "percent_of_heat_by_frequency_cm-1": {"0 to 50": 17, "50 to 100": 51, "100 to 150": 18, "150 to 200": 4, "200 to 250": 5, "250 to 300": 2, "over 300": 4}, "percent_of_heat_by_branch": {"1": 27, "2": 32, "3": 25, "4": 1, "5": 2, "6": 1, "7 to 42": 12}, "modes_that_carry_the_most_heat": [{"branch": 3, "at": "q = (1/9, 1/9, 1/9)", "equivalent_wavevectors": 8, "frequency_cm-1": 59, "speed_km_per_s": 8.0, "lifetime_ps": 59, "percent_of_heat": 10.2}, {"branch": 3, "at": "q = (2/9, 0, 0)", "equivalent_wavevectors": 6, "frequency_cm-1": 63, "speed_km_per_s": 7.4, "lifetime_ps": 48, "percent_of_heat": 5.0}, {"branch": 1, "at": "q = (1/3, 1/9, 1/9)", "equivalent_wavevectors": 24, "frequency_cm-1": 57, "speed_km_per_s": 4.2, "lifetime_ps": 45, "percent_of_heat": 4.6}, {"branch": 2, "at": "q = (1/9, 1/9, 1/9)", "equivalent_wavevectors": 8, "frequency_cm-1": 28, "speed_km_per_s": 3.8, "lifetime_ps": 110, "percent_of_heat": 4.2}, {"branch": 1, "at": "q = (1/9, 1/9, 1/9)", "equivalent_wavevectors": 8, "frequency_cm-1": 28, "speed_km_per_s": 3.8, "lifetime_ps": 110, "percent_of_heat": 4.2}, {"branch": 3, "at": "q = (1/3, 1/9, 1/9)", "equivalent_wavevectors": 24, "frequency_cm-1": 105, "speed_km_per_s": 6.8, "lifetime_ps": 15, "percent_of_heat": 3.9}, {"branch": 2, "at": "q = (1/3, 1/9, 1/9)", "equivalent_wavevectors": 24, "frequency_cm-1": 58, "speed_km_per_s": 3.8, "lifetime_ps": 44, "percent_of_heat": 3.6}, {"branch": 2, "at": "q = (2/9, 2/9, 0)", "equivalent_wavevectors": 12, "frequency_cm-1": 53, "speed_km_per_s": 4.4, "lifetime_ps": 58, "percent_of_heat": 3.5}], "heat_capacity_weighted_anharmonic_linewidth_percent_of_frequency": 1.4, "cubic_forces_at_classical_thermal_displacements_percent_of_harmonic": 16, "four_phonon_percent_of_heat_carrying_phonons_scattering": 4, "tunnelling_percent_of_conductivity": 3}, "structure": {"origin_choice": 2, "cell": {"a": 8.842}, "sites": [["Mn", "8a", 0.125, 0.125, 0.125], ["Sc", "16d", 0.5, 0.5, 0.5], ["O", "32e", 0.2614, 0.2614, 0.2614]], "relaxed_in": "r²SCAN+U (U = 1.7 eV on Mn)", "starting_structure": "a calculated one from the Open Quantum Materials Database"}, "ground_state": {"method": "r²SCAN+U", "program": "dft", "energy_above_hull_meV_per_atom": 0, "magnetic_order": "antiferromagnetic"}, "notes_on_the_results": {"notes": ["The conductivity would be 4% higher without four-phonon scattering, and 1% lower in the relaxation-time approximation.", "Our own correction for the longest sound waves, which phono3py's mesh samples poorly, gives 15% of the conductivity.", "The grains' walls are taken to scatter every phonon. The conductivity in grains includes 0.54 W/(m K) of tunnelling, which was calculated again with the walls' scattering added to the modes' widths.", "Tunnelling isn't calculated again for the mean values without four-phonon scattering and with one isotope of each element, but is held at 0.58 W/(m K).", "By the fitted force constants, the lowest optical mode at Γ is 129 cm⁻¹, with 87% of its kinetic energy on Sc and 13% on O; and the lowest mode of the waves that double the cell, at L, is 94 cm⁻¹, moving the atoms mostly across the wavevector, with 52% of its kinetic energy on Sc, 27% on O and 22% on Mn. A mode can be low because its atoms are heavy, so these shares needn't show which atom is held most loosely.", "A separate calculation of its harmonic spectrum, by frozen waves, found no imaginary mode at its own wavevectors."]}, "run_times": {"this_property": ["Drawing of randomly displaced supercells: 1 s on 4 vCPUs (AMD EPYC).", "r²SCAN+U single point, 23 runs (spin-polarised): from 20 s (56 atoms, 4 k-points) to 2.8 min (70 atoms, 4 k-points) on 4 vCPUs, summing to 22 min.", "r²SCAN+U single point, 24 runs (spin-polarised): from 9 s (42 atoms, 2×2×2 k-mesh) to 34 s (70 atoms, 9 k-points) on 16 vCPUs, summing to 6.8 min.", "r²SCAN+U single point (70 atoms, 2×2×2 k-mesh, spin-polarised): 4 s on one H100 GPU.", "PBEsol+U single point, 2 runs (14 atoms, spin-polarised): 11 s (4×4×4 k-mesh) and 14 s (6×6×6 k-mesh) on 4 vCPUs (Intel Xeon).", "PBEsol+U relaxation (14 atoms, 4×4×4 k-mesh, spin-polarised, 5 steps): 13 s on 4 vCPUs (AMD EPYC).", "PBEsol+U single point with band energies, 2 runs (14 atoms, 6×6×6 k-mesh, spin-polarised): 12 s (bands at 9 k-points) and 20 s (bands at 32 k-points) on 4 vCPUs (Intel Xeon).", "PBEsol+U DFPT permittivity and Born charges with their ground state (14 atoms, 4×4×4 k-mesh, 4×4×4 k-mesh for the field's response in a reduced basis, spin-polarised): 2.0 min on 4 vCPUs (AMD EPYC).", "phono3py and FourPhonon, phonon Boltzmann transport with three-phonon scattering and randomly sampled four-phonon processes, after a fit of force constants to given forces (14 atoms, 729 three-phonon q-points): 87 s on 16 vCPUs (Intel Xeon).", "Together these used 3.9 vCPU-hours and 4 s of an H100."]}}